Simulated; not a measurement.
{"formula": "K2USnO6", "space_group": "Fm-3m", "property": "electric field gradients and quadrupole couplings", "method": {"name": "r²SCAN", "program": "dft", "known_error": "In our tests on 74 crystals, 83 quadrupole couplings of various elements lay typically 10% from the measured ones, and within 25% four times in five, though small ones can be far off."}, "notes": ["The gradients are for atoms at rest. Vzz is the tensor's principal value of largest size. A coupling is the size of eQVzz/h, for the isotope's tabulated quadrupole moment Q (Stone, IAEA, INDC(NDS)-0833, 2021).", "Spin–orbit coupling is left out, which can move the gradients at and beside U and Sn. In our tests it moved some heavy elements' by next to nothing, and Bi's in Bi₂Se₃ by over half.", "The remaining notes are on the crystal's structure and ground state.", "Where empty 5f levels set the gap, that in r²SCAN can be far narrower than a hybrid functional's, and we haven't tested it against measurement.", "With spin–orbit coupling a gap in r²SCAN is usually too narrow, so it needn't be nearer the real one than the gap without."], "structure": {"cell": {"a": 8.301}, "sites": [["K", "8c", 0.25, 0.25, 0.25], ["U", "4a", 0, 0, 0], ["Sn", "4b", 0.5, 0.5, 0.5], ["O", "24e", 0.2506, 0, 0]], "relaxed_in": "r²SCAN", "starting_structure": "a calculated one from the Alexandria database"}, "values": {"sites": {"K": {"Vzz_1e21_V_per_m2": 0.0}, "U": {"Vzz_1e21_V_per_m2": 0.0}, "Sn": {"Vzz_1e21_V_per_m2": 0.0}, "O": {"Vzz_1e21_V_per_m2": 6.72, "asymmetry": 0.0, "Vzz_axis": "along ⟨100⟩ (along its bonds to Sn and U)", "isotope": "17O", "quadrupole_coupling_size_MHz": 4.16, "highest_NQR_line_MHz": 1.25}}}, "ground_state": {"method": "r²SCAN", "program": "dft", "energy_above_hull_meV_per_atom": 0, "magnetic_order": "none"}, "notes_on_the_results": {"notes": ["Among the atoms of O, Vzz lies along 3 different directions.", "By Löwdin's projections, O's p orbital along the axis of Vzz holds 1.50 electrons, and the two across it 1.72 each on average. These counts move charge from anions to cations, so they compare only between sites with like neighbours, and to about 0.03 electron. In our tests such counts followed large changes of a gradient, but not always those of about 10%."]}, "run_times": {"this_property": ["r²SCAN single point with electric field gradients (10 atoms, 7×7×7 k-mesh): 7 s on 4 vCPUs (Intel Xeon).", "r²SCAN single point (10 atoms, 7×7×7 k-mesh): 10 s on 4 vCPUs (Intel Xeon).", "Together these used 68 vCPU-seconds."]}}